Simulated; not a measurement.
{"formula": "KEuSiS4", "space_group": "P2_1/m", "property": "Mössbauer parameters", "of": {"nucleus": "151Eu"}, "method": {"name": "r²SCAN", "program": "dft", "known_error": "In our tests its isomer shifts missed 26 measured ones by 1.3 mm/s on average, of a range of 14."}, "notes": ["The parameters are for atoms at rest. Velocities are for the γ ray of 21.54 keV. The coupling is eQVzz, for the ground level's tabulated quadrupole moment Q of +903 mb (Stone, IAEA, INDC(NDS)-0833, 2021).", "The isomer shift is against EuF₃, from the density at the nucleus by a straight line that is fitted to the measured shifts of 26 sites. It spreads the shifts of Eu(II) about half as widely again as they are measured. For Eu(III) it has held only in oxides and a fluoride. Beside Cl and Br, r²SCAN left that ion partly divalent, and its shift 4 mm/s too low. We haven't compared this nucleus's calculated couplings with measured ones.", "Spin–orbit coupling is left out, which can move the gradients at and beside Eu. In our tests it moved some heavy elements' by next to nothing, and Bi's in Bi₂Se₃ by over half.", "The gradients are those of the magnetic state, whose order, uneven filling of the orbitals or slight distortion can give a site a gradient or an asymmetry that the structure's symmetry forbids.", "In a metal, Eu that is really trivalent or of intermediate valence can come out too nearly divalent, with a shift that is several mm/s too low.", "The remaining notes are on the crystal's structure and ground state.", "r²SCAN can make the volume of a compound of divalent Eu 5% too small. It also binds trivalent Eu too weakly, by about 0.6 eV for each Eu atom beyond its usual error, in our test against measurement.", "r²SCAN can choose the wrong magnetic order in a metal."], "caution": "The crystal's structure or ground state is in some doubt; see the notes after the results.", "values": {"sites": {"Eu": {"isomer_shift_mm_per_s": -4.4, "quadrupole_coupling_mm_per_s": null}}}, "structure": {"cell": {"a": 6.616, "b": 6.445, "c": 8.693, "beta": 107.23}, "sites": [["K", "2e", 0.2272, 0.25, 0.4363], ["Eu", "2e", 0.2641, 0.25, 0.9451], ["Si", "2e", 0.7223, 0.25, 0.8196], ["S", "2e", 0.9052, 0.25, 0.0653], ["S", "2e", 0.9107, 0.25, 0.6633], ["S", "4f", 0.5051, 0.5021, 0.7783]], "relaxed_in": "r²SCAN", "starting_structure": "a calculated one from the Open Quantum Materials Database"}, "ground_state": {"method": "r²SCAN", "program": "dft", "energy_above_hull_meV_per_atom": 11, "magnetic_order": "ferromagnetic", "kind_of_order_is_decided_in_this_method": false}, "notes_on_the_results": {"notes": ["At Eu the calculation gives a quadrupole coupling eQVzz of +16.29 mm/s, from Vzz = +13.0 along b and η = 0.33, with Vzz in 10²¹ V/m².", "No quadrupole coupling is given as a value, since the f shell isn't half full, and this calculation can't be relied on for which of its orbitals are filled.", "No hyperfine field is given, since in our tests at Eu and Gd its contact part was 3 to 8 times the whole measured field.", "The remaining notes are on the crystal's structure and ground state.", "The crystal lies 11 meV per atom above another structure of this formula, a measured one (COD 4319634) in space group P2_1.", "Its Eu has a moment of about 6 μB, which marks it as trivalent, or nearly so. The real trivalent ion has no moment in its ground state, since its orbital moment, which is left out here, cancels its spin. r²SCAN also puts its one empty majority-spin 4f level at or just above the Fermi level, which closes any real gap or makes it far too narrow.", "The magnetic order is undecided, since the lowest states are too close to rank with confidence.", "r²SCAN puts europium's filled 4f states too high, which often closes a gap, and then makes its magnetic order unreliable. In that functional the crystal's electrons nearly fill whole bands, so the real one may well be a semiconductor."]}, "run_times": {"this_property": ["r²SCAN single point with electric field gradients, 2 runs (14 atoms, spin-polarised): 65 s (240 k-points) and 2.1 min (528 k-points) on 16 vCPUs (AMD EPYC)."]}}